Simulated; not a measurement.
{"formula": "Ti2Pd3Al", "space_group": "Cmmm", "property": "magnetic ground state among collinear orders", "method": {"name": "r²SCAN", "program": "dft", "known_error": "On metals with no moment on V to Ni or in an f shell in our tests, it told rightly whether a magnet has a net moment or is an antiferromagnet in 4 of 7, gave moments to 7 of 18 that have no magnetic order, and made weak magnets' moments several times too large. Its competing phases and elements may have used any of our builds. Put on one zero, their energies agreed within 0.13 meV per atom in nine of ten, but about one magnetic run in fifty ended in another state."}, "notes": ["The moments are spins alone, and a site's is that within a sphere whose radius is about 0.4 of its atom's shortest bond.", "A label such as Ti1 counts that element's sites, in the structure's order.", "r²SCAN can give a metal moments that are too large, or that the real one lacks, and can choose the wrong order."], "caution": "Some of these results are doubtful; see the notes after them.", "values": {"magnetic_order": "antiferromagnetic", "kind_of_order_is_decided_in_this_method": false, "net_moment_μB_per_formula_unit": 0.0, "site_moments_μB": {"Ti1": [0.86, -0.86], "Ti3": [0.71, -0.71], "Pd2": [0.04, -0.04]}, "list_of_orders": [{"order": "the ground state's order (spins opposed in none of the Ti1–Ti3 pairs at 2.90 Å, none of the Ti3–Ti3 pairs at 2.94 Å and all of the Ti1–Ti1 pairs at 7.12 Å)", "energy_meV_per_magnetic_atom": -3.7}, {"order": "parallel spins", "energy_meV_per_magnetic_atom": 0}, {"order": "spins opposed in 1/4 of the Ti1–Ti3 pairs at 2.90 Å, 1/4 of the Ti3–Ti3 pairs at 2.94 Å and all of the Ti1–Ti1 pairs at 7.12 Å", "energy_meV_per_magnetic_atom": 7.8}, {"order": "spins opposed in all of the Ti1–Ti3 pairs at 2.90 Å, none of the Ti3–Ti3 pairs at 2.94 Å and none of the Ti1–Ti1 pairs at 7.12 Å (0.6 μB on Ti)", "energy_meV_per_magnetic_atom": 48}]}, "structure": {"cell": {"a": 4.127, "b": 12.35, "c": 7.125}, "sites": [["Ti", "2a", 0, 0, 0], ["Ti", "2d", 0, 0, 0.5], ["Ti", "4i", 0, 0.3348, 0], ["Pd", "4l", 0, 0.5, 0.2693], ["Pd", "8n", 0, 0.1666, 0.2699], ["Al", "4j", 0, 0.3317, 0.5]], "relaxed_in": "r²SCAN", "starting_structure": "a calculated one from the Alexandria database"}, "ground_state": {"method": "r²SCAN", "program": "dft", "energy_above_hull_meV_per_atom": 26}, "notes_on_the_results": {"notes": ["By their coarse meshes of k-points, the list's energies can be several meV off.", "The magnetic order is undecided, since the lowest states are too close to rank with confidence. One of them has a net moment of 1.5 μB per formula unit, and the values are for another. Spins are parallel out to 6.53 Å, and opposed in all of the Ti1–Ti1 pairs at 7.12 Å and in all of the Ti3–Ti3 pairs at 7.12 Å. The spins form alternating (001) layers, 7.1 Å apart.", "This is the lowest state found from 15 collinear starts. The list's distances and energies, per magnetic atom, are from rougher runs with fewer k-points, on the structure relaxed from parallel spins. With the full k-points, and relaxed only where that promised a gain, this state lies 3.6 meV per magnetic atom below parallel spins. Relaxing this order promised next to no gain, so its structure is the one to which the parallel start relaxed. The list leaves out further states, from +16.3 up. The atoms that count as magnetic here are 3/4 of the Ti."]}}